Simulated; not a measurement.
{"formula": "MnPt3Zn", "space_group": "C2/c", "property": "magnetic ground state among collinear orders", "method": {"name": "r²SCAN", "program": "dft", "known_error": "On metals of V to Ni other than oxides and halides in our tests, it told rightly whether a magnet has a net moment or is an antiferromagnet in 82 of 96, made strong magnets' net moments 14% too large on average, and gave moments to 13 of 22 that have no magnetic order. Its competing phases and elements may have used any of our builds. Put on one zero, their energies agreed within 0.13 meV per atom in nine of ten, but about one magnetic run in fifty ended in another state."}, "notes": ["The moments are spins alone, and a site's is that within a sphere whose radius is about 0.4 of its atom's shortest bond.", "The values with spin–orbit coupling rest on a further run, with no atom moved and the spins started along c. All the others leave it out.", "Plain r²SCAN's moments in the antiferromagnetic metals that we tested were about right where the measured ones are large, but 1 to 2 μB too high where those are about 2 μB or less. Plain r²SCAN also gives moments, small or large, to many metals that have no magnetic order."], "caution": "Some of these results are doubtful; see the notes after them.", "values": {"magnetic_order": "antiferromagnetic", "kind_of_order_is_decided_in_this_method": true, "net_moment_μB_per_formula_unit": 0.0, "site_moments_μB": {"Mn": [3.96, -3.96]}, "with_spin_orbit": {"sizes_of_spin_moments_μB": {"Mn": 3.94}}, "without_it_on_the_same_k_points": {"sizes_of_spin_moments_μB": {"Mn": 3.96}}, "list_of_orders": [{"order": "the ground state's order (spins opposed in none of the Mn–Mn pairs at 4.03 Å, all at 4.60 Å and half at 4.90 Å)", "energy_meV_per_magnetic_atom": -87}, {"order": "spins opposed in half of the Mn–Mn pairs at 4.03 Å, half at 4.60 Å and none at 4.90 Å", "energy_meV_per_magnetic_atom": -60}, {"order": "spins opposed in half of the Mn–Mn pairs at 4.03 Å, half at 4.60 Å and all at 4.90 Å", "energy_meV_per_magnetic_atom": -48}, {"order": "spins opposed in half of the Mn–Mn pairs at 4.03 Å, half at 4.60 Å and half at 4.90 Å", "energy_meV_per_magnetic_atom": -43}, {"order": "spins opposed in all of the Mn–Mn pairs at 4.03 Å, all at 4.60 Å and half at 4.90 Å", "energy_meV_per_magnetic_atom": -27}, {"order": "parallel spins", "energy_meV_per_magnetic_atom": 0}]}, "structure": {"cell": {"a": 4.629, "b": 14.251, "c": 4.632, "beta": 105.61}, "sites": [["Mn", "4e", 0, 0.1486, 0.25], ["Pt", "4e", 0, 0.5572, 0.25], ["Pt", "4e", 0, 0.7499, 0.25], ["Pt", "4e", 0, 0.9431, 0.25], ["Zn", "4e", 0, 0.3521, 0.25]], "relaxed_in": "r²SCAN", "starting_structure": "a calculated one from the Alexandria database"}, "ground_state": {"method": "r²SCAN", "program": "dft", "energy_above_hull_meV_per_atom": 74}, "notes_on_the_results": {"notes": ["By their coarse meshes of k-points, the list's energies can be several meV off.", "Spins are parallel out to 4.02 Å, and opposed in all of the Mn–Mn pairs at 4.63 Å and in all at 4.69 Å.", "This is the lowest state found from nine collinear starts. The list's distances and energies, per Mn, are from rougher runs with fewer k-points, on the structure relaxed from parallel spins. With the two compared states relaxed and with the full k-points, this state lies 91 meV per Mn below parallel spins. The list leaves out further states, from −25 up.", "In its magnetic order, a distortion strains the crystal by up to 0.2%, which is averaged out in the structure that is given."]}}